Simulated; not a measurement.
{"formula": "Ca6Al7O16F", "space_group": "I-42d", "property": "relaxed structure and formation energy", "method": {"name": "r²SCAN", "program": "dft", "known_error": "On oxides and halides in our tests, it missed measured formation enthalpies by 0.07 eV per atom and volumes by 1% on average. Its competing phases and elements may have used any of our builds. Put on one zero, their energies agreed within 0.13 meV per atom in nine of ten, but about one magnetic run in fifty ended in another state."}, "notes": ["A learned potential took the relaxation's first steps, and DFT finished it. No distortion of lower symmetry was looked for, except any that an order of spins or orbitals brings, so the crystal may be unstable against one.", "The hull is built from a list of measured and predicted phases of these elements, in the same method. Most of those were relaxed by a learned potential and then loosely by DFT, which in a few left the potential's cell as it was.", "A label such as Ca1 counts that element's sites, in the structure's order.", "The formation energy is relative to fcc Ca, fcc Al, O₂ molecules and F₂ molecules.", "Our list of phases has no other structure of this formula, so none was compared.", "The relaxed crystal is itself among the listed phases, one from the Materials Project.", "The gap in r²SCAN is typically 20 to 30% too narrow, by our tests."], "structure": {"cell": {"a": 12.034, "c": 11.802}, "sites": [["Ca", "8c", 0, 0, 0.3058], ["Ca", "8d", 0.1108, 0.25, 0.125], ["Ca", "8d", 0.637, 0.25, 0.125], ["Al", "4a", 0, 0, 0], ["Al", "8d", 0.3738, 0.25, 0.125], ["Al", "16e", 0.0179, 0.728, 0.393], ["O", "16e", 0.0353, 0.1905, 0.7226], ["O", "16e", 0.0606, 0.6006, 0.3357], ["O", "16e", 0.0687, 0.1892, 0.312], ["O", "16e", 0.1501, 0.7159, 0.8196], ["F", "4b", 0, 0, 0.5]], "relaxed_in": "r²SCAN", "before_relaxation": {"source": "a calculated one from the Materials Project", "space_group": "I-42d", "cell": {"a": 12.174, "c": 11.877}, "sites": [["Ca", "8c", 0, 0, 0.3046], ["Ca", "8d", 0.1121, 0.25, 0.125], ["Ca", "8d", 0.6338, 0.25, 0.125], ["Al", "4a", 0, 0, 0], ["Al", "8d", 0.3728, 0.25, 0.125], ["Al", "16e", 0.0171, 0.7282, 0.3916], ["O", "16e", 0.0362, 0.1915, 0.7235], ["O", "16e", 0.0603, 0.6003, 0.3358], ["O", "16e", 0.0678, 0.1884, 0.3102], ["O", "16e", 0.1494, 0.7165, 0.8207], ["F", "4b", 0, 0, 0.5]]}}, "values": {"formation_energy_eV_per_atom": -3.367, "energy_above_hull_meV_per_atom": 0, "cohesive_energy_eV_per_atom": 6.17, "band_gap_eV": 4.36, "gap_is_direct": true, "least_direct_gap_eV": 4.36, "density_g_per_cm3": 2.74, "volume_Å3_per_atom": 14.24, "magnetic_order": "none", "dimensions_of_bonding": 3, "is_polar": false, "nearest_neighbours_Å": {"Al–O": 1.73, "Ca–F": 2.29, "Ca–O": 2.33}, "neighbours": {"Ca1": "1 F at 2.29 Å and 6 O (2 at 2.36, 2 at 2.42 and 2 at 2.96 Å) [2 more O at 3.49 Å]", "Ca2 and Ca3": "6 O at 2.33 to 2.49 Å [distorted CaO₆ trigonal prism]", "Al1, Al2 and Al3": "4 O at 1.73 to 1.78 Å [AlO₄ tetrahedron, angles 99 to 118°]", "O1 and O4": "2 Al at 1.74 to 1.78 Å (136 to 139° apart) and 2 Ca at 2.34 to 2.49 Å", "O2": "2 Al at 1.74 and 1.75 Å (135° apart) and 2 Ca at 2.33 and 2.96 Å", "O3": "1 Al at 1.73 Å and 3 Ca (1 at 2.38, 1 at 2.39 and 1 at 2.42 Å)", "F": "2 Ca at 2.29 Å (180° apart)"}, "shortest_distances_of_other_pairs_Å": {"Ca–Al": 3.1, "Al–Al": 3.23, "Ca–Ca": 3.53}, "lowest_mixture_of_other_formulas": [{"formula": "Ca5Al6O14", "space_group": "Cmc2_1", "share_of_atoms": 0.833, "formation_energy_eV_per_atom": -3.314, "structure_is_from": "the Materials Project"}, {"formula": "CaAl2O4", "space_group": "P2_1/m", "share_of_atoms": 0.117, "formation_energy_eV_per_atom": -3.327, "structure_is_from": "the Materials Project"}, {"formula": "CaF2", "space_group": "Fm-3m", "share_of_atoms": 0.05, "formation_energy_eV_per_atom": -4.245, "structure_is_from": "the Materials Project"}], "energy_above_that_mixture_meV_per_atom": -5}, "measured": ["Measured on Ca12Al14O32F2 (I-43d): density 2732 kg/m³ (X-ray density)."], "notes_on_the_results": {"notes": ["Through its 6 O and 1 F, Ca1 shares edges with 4 Ca and 3 Al, and corners with 1 Ca and 4 Al. Through their 6 O, Ca2 and Ca3 each share edges with 4 Ca and 3 Al, and corners with 4 Al. Through their 4 O, Al1 and Al2 each share edges with 2 Ca, and corners with 4 Ca and 4 Al (Al–O–Al 135 to 139°). Through its 4 O, Al3 shares edges with 3 Ca, and corners with 3 Ca and 3 Al (Al–O–Al 135 to 139°).", "No moments survive from a start with parallel spins.", "The band gap is direct, at Γ."]}, "run_times": {"relaxation_and_ground_state": ["The learned potential PET-MAD, first guess at the structure, which DFT may not use (60 atoms): 21 s on 4 vCPUs (AMD EPYC).", "r²SCAN single point, 2 runs (60 atoms): 20 s (16 k-points, spin-polarised) and 20 s (45 k-points) on 16 vCPUs (AMD EPYC).", "r²SCAN relaxation (60 atoms, 16 k-points, 5 steps): 18 s on 16 vCPUs (AMD EPYC).", "r²SCAN single point with band energies, 2 runs (60 atoms, 16 k-points): 13 s (bands at 3 k-points) and 24 s (bands at 13 k-points) on 16 vCPUs (AMD EPYC).", "Together these used 27 vCPU-minutes."]}}